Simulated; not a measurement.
{"formula": "CeVSbO6", "space_group": "P-31c", "property": "Bader charges", "method": {"name": "r²SCAN+U (U = 1 eV on V), with Bader's analysis of the density", "program": "our DFT code", "known_error": "In our tests on over 100 crystals, our DFT code's and VASP's mean charges of an element differed by 0.01 e in the median, and by about 0.3 e at most, in perchlorates, where our DFT code's match a calculation with all the electrons."}, "notes": ["A Bader charge is not an oxidation state: in a salt it's usually smaller, and in an alloy it also counts how the atoms share the space.", "Our own script averages the atoms' charges, and gives any maximum of the density on a bond between two like atoms of a non-metal or metalloid to those atoms.", "The values leave out spin–orbit coupling.", "The remaining notes are on the crystal's structure and ground state.", "r²SCAN leaves the 4f electron of trivalent Ce at the Fermi level, which can make an insulator a metal. A partly filled 4f shell has several states in r²SCAN, and a calculation can end in one that is up to 0.1 eV per atom above the lowest.", "In our tests on oxides, the gap in r²SCAN with a U missed measured ones by 0.5 eV on average, and was about as often too wide as too narrow.", "r²SCAN+U can choose the wrong magnetic order, or give one to a crystal that really has none."], "values": {"mean_charges_e": {"Ce": 2.48, "V": 2.04, "Sb": 3.05, "O": -1.26}, "mean_basin_volumes_Å3": {"Ce": 16.4, "V": 7.5, "Sb": 8.9, "O": 13.6}}, "structure": {"cell": {"a": 5.198, "c": 9.797}, "sites": [["Ce", "2b", 0, 0, 0], ["V", "2c", "1/3", "2/3", 0.25], ["Sb", "2d", "2/3", "1/3", 0.25], ["O", "12i", 0.0017, 0.3578, 0.6397]], "relaxed_in": "r²SCAN+U (U = 1 eV on V)", "starting_structure": "a calculated one from the Alexandria database"}, "ground_state": {"method": "r²SCAN+U", "program": "our DFT code", "energy_above_hull_meV_per_atom": 64, "magnetic_order": "ferromagnetic"}, "run_times": {"this_property": ["Our DFT code, r²SCAN+U single point with Bader charges (18 atoms, 192 k-points, spin-polarised): 51 s on 16 vCPUs (Intel Xeon)."]}}